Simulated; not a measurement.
{"formula": "K2BaCeSe4", "space_group": "P2/m", "property": "relaxed structure and formation energy", "method": {"name": "r²SCAN+rVV10", "program": "dft", "known_error": "On compounds with a large volume per atom in our tests, it missed measured formation enthalpies by 0.06 eV per atom and volumes by 1.7% on average. Its competing phases and elements may have used any of our builds. Put on one zero, their energies agreed within 0.13 meV per atom in nine of ten, but about one magnetic run in fifty ended in another state."}, "notes": ["A learned potential took the relaxation's first steps, and DFT finished it. No distortion of lower symmetry was looked for, except any that an order of spins or orbitals brings, so the crystal may be unstable against one.", "The hull is built from a list of measured and predicted phases of these elements, in the same method. Most of those were relaxed by a learned potential and then loosely by DFT, which in a few left the potential's cell as it was.", "A label such as K1 counts that element's sites, in the structure's order.", "The formation energy is relative to bcc K, bcc Ba, fcc Ce and trigonal Se.", "Our list of phases has no other structure of this formula, so none was compared.", "r²SCAN leaves the 4f electron of trivalent Ce at the Fermi level, which can make an insulator a metal. A partly filled 4f shell has several states in r²SCAN, and a calculation can end in one that is up to 0.1 eV per atom above the lowest."], "caution": "Some of these results are doubtful; see the notes after them.", "structure": {"cell": {"a": 7.85, "b": 4.445, "c": 7.919, "beta": 108.81}, "sites": [["K", "1a", 0, 0, 0], ["K", "1e", 0.5, 0.5, 0], ["Ba", "1f", 0, 0.5, 0.5], ["Ce", "1g", 0.5, 0, 0.5], ["Se", "2m", 0.2771, 0, 0.7178], ["Se", "2n", 0.2887, 0.5, 0.2897]], "relaxed_in": "r²SCAN+rVV10", "before_relaxation": {"source": "a calculated one from the Alexandria database", "space_group": "P2/m", "cell": {"a": 7.927, "b": 4.503, "c": 8.073, "beta": 108.81}, "sites": [["K", "1a", 0, 0, 0], ["K", "1e", 0.5, 0.5, 0], ["Ba", "1f", 0, 0.5, 0.5], ["Ce", "1g", 0.5, 0, 0.5], ["Se", "2m", 0.2774, 0, 0.7148], ["Se", "2n", 0.2911, 0.5, 0.2933]]}}, "values": {"formation_energy_eV_per_atom": -1.873, "energy_above_hull_meV_per_atom": 32, "cohesive_energy_eV_per_atom": 4.28, "band_gap_eV": 0.81, "gap_is_direct": false, "least_direct_gap_eV": 0.85, "density_g_per_cm3": 4.26, "volume_Å3_per_atom": 32.7, "magnetic_order": "none", "dimensions_of_bonding": 3, "is_polar": false, "nearest_neighbours_Å": {"Ce–Se": 2.83, "Ba–Se": 3.2, "K–Se": 3.23}, "neighbours": {"K1": "6 Se (4 at 3.46 and 2 at 3.59 Å) [KSe₆ octahedron, angles 80 to 100°]", "K2": "6 Se (2 at 3.23 and 4 at 3.24 Å) [KSe₆ octahedron, angles 78 to 102°]", "Ba": "6 Se (4 at 3.20 and 2 at 3.22 Å) [BaSe₆ octahedron, angles 79 to 101°]", "Ce": "6 Se (2 at 2.83 and 4 at 2.95 Å) [CeSe₆ octahedron, angles 82 to 98°]", "Se1": "1 Ce at 2.83 Å, 2 Ba at 3.20 Å and 3 K (2 at 3.24 and 1 at 3.59 Å)", "Se2": "2 Ce at 2.95 Å, 1 Ba at 3.22 Å and 3 K (1 at 3.23 and 2 at 3.46 Å)"}, "lowest_mixture_of_other_formulas": [{"formula": "K2CeSe3", "space_group": "C2/m", "share_of_atoms": 0.75, "formation_energy_eV_per_atom": -1.741, "structure_is_from": "Alexandria"}, {"formula": "BaSe", "space_group": "Fm-3m", "share_of_atoms": 0.25, "formation_energy_eV_per_atom": -2.395, "structure_is_from": "the Materials Project"}], "energy_above_that_mixture_meV_per_atom": 32}, "notes_on_the_results": {"notes": ["Through its 6 Se, Ba shares edges with 2 Ba and 4 Ce. Through its 6 Se, Ce shares edges with 4 Ba and 2 Ce. That count leaves out K.", "No moments survive from a start with parallel spins.", "The band gap is indirect, from the zone-boundary point k = (0.5, 0, −0.5) to the zone-boundary point k = (0, 0.5, 0.5). The least direct gap lies at the zone-boundary point k = (0.5, 0, −0.5). Here k is in the reciprocal axes of the conventional cell.", "At its size, the gap in r²SCAN+rVV10 is typically 20 to 40% too narrow, by our tests, and can be under half the real one.", "Its Ce comes out tetravalent, with no moment, which is doubtful in a compound without N, O, F or Cl: in our tests Ce was trivalent in all 30 such compounds that had a gap and a measured structure, though most of their formulas ask for that. So the real crystal, if it exists, may have moments on Ce, and then a narrower gap or none, whatever the method's usual error."]}, "run_times": {"relaxation_and_ground_state": ["The learned potential PET-MAD, first guess at the structure, which DFT may not use (8 atoms): 11 s on 4 vCPUs (AMD EPYC).", "r²SCAN+rVV10 single point, 2 runs (8 atoms): 23 s (36 k-points, spin-polarised) and 26 s (144 k-points) on 4 vCPUs (Intel Xeon).", "r²SCAN+rVV10 single point (8 atoms, 192 k-points): 14 s on 16 vCPUs (Intel Xeon).", "r²SCAN+rVV10 relaxation (8 atoms, 80 k-points, 5 steps): 12 s on 16 vCPUs (Intel Xeon).", "r²SCAN+rVV10 single point with band energies (8 atoms, 100 k-points, bands at 163 k-points): 15 s on 16 vCPUs (Intel Xeon).", "r²SCAN+rVV10 single point with band energies, 2 runs (8 atoms, 100 k-points): 19 s (bands at 33 k-points) and 25 s (bands at 22 k-points) on 4 vCPUs (Intel Xeon).", "Together these used 18 vCPU-minutes."]}}